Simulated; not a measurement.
{"formula": "FeTe2O5", "space_group": "Pna2_1", "property": "refractive index and optical absorption", "method": {"name": "r²SCAN+U by independent particles, moved to HSE06's gap, without excitons, local fields, phonons or spin–orbit coupling", "program": "dft", "known_error": "We have no test on magnets, and in our tests on 54 other crystals with direct gaps over 1.2 eV, it missed the refractive index measured below the gap by 3% on average."}, "notes": ["In a magnet one shift for all transitions is crude, and those within an ion's own shell, which colour many such crystals, are missing. If p, d or f levels of Te form a band edge, spin–orbit coupling mixes them, which can brighten a weak or forbidden transition, though not one that parity forbids, and can shrink the spread between polarisations.", "The onsets share the error of HSE06's gap. In our tests on 44 magnetic insulators of 3d metals, HSE06 missed the measured gap, mostly an edge of absorption, by 0.7 eV on average, and was usually too wide.", "The remaining notes are on the crystal's structure and ground state.", "In our tests on oxides, the gap in r²SCAN with a U missed measured ones by 0.5 eV on average, and was about as often too wide as too narrow.", "r²SCAN+U can choose the wrong magnetic order, or give one to a crystal that really has none.", "With a U, an order of the d orbitals can distort a crystal far more than it really does."], "structure": {"cell": {"a": 6.105, "b": 10.836, "c": 7.277}, "sites": [["Fe", "4a", 0.2485, 0.1936, 0], ["Te", "4a", 0.0116, 0.4059, 0.363], ["Te", "4a", 0.0143, 0.9046, 0.1297], ["O", "4a", 0.0533, 0.3199, 0.1428], ["O", "4a", 0.0536, 0.8181, 0.3475], ["O", "4a", 0.1792, 0.545, 0.3065], ["O", "4a", 0.1861, 0.0422, 0.1897], ["O", "4a", 0.2488, 0.815, 0.9935]], "relaxed_in": "r²SCAN+U (U = 2.5 eV on Fe)", "starting_structure": "a calculated one from the Alexandria database"}, "values": {"refractive_index_at_long_wavelengths": 2.14, "electronic_permittivity": 4.59, "refractive_index_at_589_nm": 2.25, "refractive_index_at_589_nm_by_polarisation": {"along a": 2.26, "along b": 2.26, "along c": 2.23}, "birefringence_at_long_wavelengths": 0.03, "birefringence_at_589_nm": 0.029, "abbe_number": null, "onset_of_direct_absorption_at_1_per_μm_eV": 2.42, "onset_above_band_gap_eV": 0.14, "onset_of_direct_absorption_at_10_per_μm_eV": 3.98, "direct_absorption_at_589_nm_per_μm": 0, "efficiency_of_an_ideal_solar_cell_0.5_μm_thick_by_direct_absorption_percent": 10.9}, "ground_state": {"method": "r²SCAN+U", "program": "dft", "energy_above_hull_meV_per_atom": 23, "magnetic_order": "antiferromagnetic"}, "notes_on_the_results": {"notes": ["Every transition is moved up by 0.43 eV, which makes the least direct gap 2.29 eV, as in HSE06. That is also its band gap, to within 0.02 eV.", "The transition across r²SCAN+U's least direct gap, at Γ, is weak: its Kane energy 2|p|²/m is 0.02 eV, as a mean over polarisations (0.01 along a, 0.00 along b and 0.05 along c). The first transition at that point whose mean Kane energy is 1 eV or more lies 2.09 eV higher.", "Some polarisation reaches 1 per μm at 2.39 eV, and at 2.50 eV all of them do, a spread of 0.11 eV. By axis, it is first reached at 2.50 eV along a, 2.43 eV along b and 2.39 eV along c.", "Up to 9 eV, the mean ε₂, smoothed by 0.1 eV, has a peak of 5.6 at 5.5 eV.", "The mean index rises by 0.0845 from 656 to 486 nm, for an Abbe number of 14.8, which doesn't count, since the crystal absorbs at or near those wavelengths.", "Sunlight (AM1.5G) offers 9.3 mA/cm² above the band gap of 2.28 eV, of which a film 500 nm thick on a mirror, with no reflection at its front, absorbs 6.0. With only the radiative loss of a perfect absorber with that gap, a film's efficiency would be 10.9%.", "The remaining notes are on the crystal's structure and ground state.", "The crystal's relaxation began in space group Pbcn with 32 atoms in the primitive cell, and didn't keep that symmetry."]}, "run_times": {"this_property": ["HSE06 single point with band energies, 2 runs (32 atoms, 18 k-points, bands at 7 k-points, spin-polarised): 2.1 min each on 32 vCPUs (AMD EPYC).", "PBEsol+U single point, 2 runs (32 atoms, 8 k-points, spin-polarised): 23 to 38 s each on 4 vCPUs (AMD EPYC).", "PBEsol+U search for the lowest filling of the orbitals (32 atoms, 8 k-points, spin-polarised, light settings): 4.3 min on 4 vCPUs (AMD EPYC).", "r²SCAN+U single point with independent-particle optics (32 atoms, 90 k-points, 277 bands, k·p interpolation between the k-points, spin-polarised): 4.7 min on 16 vCPUs (AMD EPYC).", "r²SCAN+U single point with independent-particle optics (32 atoms, 90 k-points, 1 k-point for the optics, 67 empty bands, spin-polarised): 4.6 min on 16 vCPUs (AMD EPYC).", "Together these used 5.1 vCPU-hours."]}}